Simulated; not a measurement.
{"formula": "Ti3O3N2", "space_group": "Cmcm", "property": "point defect", "of": {"defect": "O vacancy", "site": ["O", "8f", 0, 0.0449, 0.118]}, "method": {"name": "DD-RSH-CAM supercell at one k-point, with the atoms held where r²SCAN left them after a search in PBEsol, and corrected for its size", "program": "VASP 6.6.1, with our DFT code for the band gap and the permittivities, and pydefect 0.10.1 for the correction", "known_error": "Seven anion vacancies' levels were 0.2 eV from measured ones on average."}, "notes": ["The remaining notes are on the crystal's structure and ground state.", "The gap in r²SCAN is typically 20 to 30% too narrow, by our tests."], "caution": "Some of these results are doubtful; see the notes after them.", "values": {"host_band_gap_eV": 3.24, "stable_charges": [2, 1, 0], "further_charges_may_be_stable": true, "transition_levels": [{"charges": "+2/+1", "above_valence_band_eV": 2.89, "below_conduction_band_eV": 0.35}, {"charges": "+1/0", "above_valence_band_eV": null, "below_conduction_band_eV": null}]}, "structure": {"cell": {"a": 3.814, "b": 9.749, "c": 9.833}, "sites": [["Ti", "4c", 0, 0.1992, 0.25], ["Ti", "8f", 0, 0.1433, 0.5528], ["O", "4c", 0, 0.7511, 0.25], ["O", "8f", 0, 0.0449, 0.118], ["N", "8f", 0, 0.3071, 0.0772]], "relaxed_in": "r²SCAN", "starting_structure": "a calculated one from the Materials Project"}, "ground_state": {"method": "r²SCAN", "program": "our DFT code", "energy_above_hull_meV_per_atom": 14, "magnetic_order": "none"}, "notes_on_the_results": {"notes": ["Charges from +2 to 0 were calculated, in a supercell of 80 atoms whose images lie 9.7 Å apart. There, at one mean-value k-point, away from Γ, VASP relaxed six defect structures with PBEsol, and then, with r²SCAN, the best at each charge that the defect held. A relaxation stops, often at its first step in the second functional, once it is predicted to gain under 4 meV more in the first or 8 meV in the second, and that gain is counted. One that runs out of steps may have up to 50 meV left. The size correction (after Kumagai and Oba) uses a static permittivity of 22 to 58 by axis. Of two sites it is on the one that is lowest at a charge of +2, by 0.54 eV in PBEsol. Its other charges were started only there, and on another site its levels may differ.", "VASP then ran DD-RSH-CAM on two of the defect's structures and on the perfect cell, with the atoms held. Those are the states that were stable in r²SCAN or might become so, and the hybrid hasn't tested any other charge. The valence-band top is the perfect cell's highest level, moved by r²SCAN's step from its k-point to the true top, and the gap of 3.2 eV is DD-RSH-CAM's by our DFT code. DD-RSH-CAM's share of exact exchange falls from 100% at short range to 13% at long range, which is the inverse of the crystal's electronic permittivity, and is half way between at 0.3 Å. Where a band edge is made of d levels whose shell isn't full, DD-RSH-CAM's gap can be far too wide: by 1 to 3 eV in the monoxides from MnO to NiO (Liu et al., 2020, J. Phys.: Condens. Matter 32, 015502). In our tests it is 0.7 eV too wide in TiO₂, whose shell is empty, and in LiCoO₂, whose cobalt has no moment, it is 6.5 eV where HSE06 gives 4.2.", "As the Fermi level rises through the gap, the defect's charge goes from +2 to +1, then 0. (+2/+1) lies 2.89 eV above the valence-band top and 0.35 eV below the conduction-band bottom. (+1/0) isn't settled: at a charge of 0, a further electron may well be held like the one before it, but this method can't show by how much. It isn't known whether the defect can turn negative.", "Counting from the valence-band top, the study from r²SCAN's energies, in HSE06's gap of 2.7 eV, has (+2/+1) shallow, about 0.042 eV from the conduction-band bottom by a hydrogen-like model; (+1/0) shallow, about 0.011 eV from the conduction-band bottom by a hydrogen-like model.", "At a charge of +2, its 3 nearest Ti (at first 1.93 to 1.99 Å away) move about 0.25 Å outwards. At a charge of +1, with one unpaired electron and 70% of the atoms' spin on one Ti, its 3 nearest Ti (at first 1.93 to 1.99 Å away) move about 0.25 Å outwards.", "At a charge of +1, DD-RSH-CAM leaves a force of 2.0 eV/Å, net of any in the perfect cell, on an atom, so that state might gain up to some tenths of an eV by relaxing.", "The study in r²SCAN has these doubts, which the hybrid hasn't tested. With the Fermi level at the conduction-band bottom, N on O's site and a distant vacancy of N together cost 0.9 eV less, so there this vacancy may turn into such a pair.", "Another form of this crystal is 4 meV per atom lower, so this one may be unstable to a distortion that this supercell can't hold."]}, "run_times": {"this_property": ["Our DFT code, r²SCAN DFPT permittivity and Born charges with their ground state (16 atoms, 80 k-points, further k-points of its own for the field's response): 17 s on 16 vCPUs (AMD EPYC).", "Our DFT code, RPA@r²SCAN dielectric matrix at one q-point with its ground state (16 atoms, 3 k-points, 762 empty bands, 150 eV screening cutoff): 11 s on 16 vCPUs (AMD EPYC).", "Our DFT code, DD-RSH-CAM single point (16 atoms, 81 k-points): 69 s on 16 vCPUs (AMD EPYC).", "Our DFT code, DD-RSH-CAM's screened stand-in single point with band energies (16 atoms, 81 k-points, bands at 3 k-points): 94 s on 16 vCPUs (AMD EPYC).", "Our DFT code, r²SCAN single point (16 atoms, 48 k-points): 15 s on 4 vCPUs (Intel Xeon).", "Our DFT code, HSE06 single point with band energies (16 atoms, 81 k-points, bands at 3 k-points): 98 s on 16 vCPUs (AMD EPYC).", "Our DFT code, r²SCAN single point with band energies (16 atoms, 108 k-points, bands at 4 k-points): 11 s on 4 vCPUs (AMD EPYC).", "Our DFT code, r²SCAN DFPT Γ-point phonons, permittivity and Born charges with their ground state (16 atoms, 80 k-points, further k-points of its own for the field's response): 36 s on 16 vCPUs (AMD EPYC).", "pydefect, finite-size charge corrections, 11 runs: 2 to 3 s each on 4 vCPUs, summing to 30 s.", "Its runs, timed or not, include those on the perfect crystal, and the semilocal search for the defect's structures."]}}